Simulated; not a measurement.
{"formula": "Mg4P6N12Se", "space_group": "I-43m", "property": "large polarons", "method": {"name": "r²SCAN, by Fröhlich's model and Feynman's solution of it, from the band masses, the Born charges and the vibrations at Γ", "program": "dft", "known_error": "In our tests on six simple semiconductors and halides, the electrons' coupling lay within 20% of the value that follows from measurements in five (listed by Devreese, arXiv:cond-mat/0004497) and was half of it in CuCl (whose measured phonon we took from memory), and holes, edges of d or f bands and compounds of Pb, Bi or Po weren't tested."}, "notes": ["Spin–orbit coupling is left out. Where an edge is made of the levels of Se, other than s levels, it can change that carrier's mass severalfold, and the other values change with the mass.", "Masses are in electron masses, at the polar phonons' energy from each band edge, and α is the Fröhlich coupling. The model leaves out short-range forces, which can trap a carrier whatever its α.", "The remaining notes are on the crystal's structure and ground state.", "The gap in r²SCAN is typically 20 to 30% too narrow, by our tests."], "structure": {"cell": {"a": 8.331}, "sites": [["Mg", "8c", 0.177, 0.177, 0.177], ["P", "12d", 0.25, 0.5, 0], ["N", "24g", 0.1436, 0.1436, 0.4202], ["Se", "2a", 0, 0, 0]], "relaxed_in": "r²SCAN", "starting_structure": "a guess, made by putting other elements into another crystal's structure, and relaxing or resizing it with learned potentials"}, "values": {"electron_frohlich_coupling": 1.15, "electron_polaron_binding_meV": 109, "electron_polaron_mass_m_e": 0.58, "hole_frohlich_coupling": null, "hole_polaron_binding_meV": null, "hole_polaron_mass_m_e": null, "mean_longitudinal_polar_phonon_meV": 94}, "ground_state": {"method": "r²SCAN", "program": "dft", "energy_above_hull_meV_per_atom": 0, "magnetic_order": "none"}, "notes_on_the_results": {"notes": ["ε∞ is 3.75 and ε₀ is 7.50, and 1/ε∞ − 1/ε₀, as a mean over directions, is 0.133. The longitudinal polar modes that screen most lie between 43 and 145 meV. One mean stands for them only roughly.", "Electrons, at Γ: the conductivity mass is 0.47, and α uses ⟨√m⟩² = 0.47. Summed over the polar modes, α is 1.15, and with a mean phonon of 94 meV the length √(ħ/2mω) is 9.3 Å. The polaron is bound by 109 meV, and its mass is 0.58.", "Holes, at Γ: the conductivity mass is 4.1, and α uses ⟨√m⟩² = 4.0, over 3 bands. Summed over the polar modes, α is 3.33, and with a mean phonon of 94 meV the length √(ħ/2mω) is 3.2 Å. The polaron is bound by 327 meV, and its mass is 8.7. The bands' mixing, which is left out, would make the polaron heavier. By direction and band, the masses run from about 0.82 to 17 or more, so one mass stands for them only roughly. So heavy a carrier, with so short a length, may really be a small polaron, which this model doesn't describe. None of these numbers for the holes counts as a value, since in r²SCAN another valley at N, or a flat stretch of the band, lies within 0.05 eV of their edge, and the model leaves that out."]}, "run_times": {"this_property": ["r²SCAN DFPT Γ-point phonons, permittivity and Born charges with their ground state (23 atoms, 32 k-points, further k-points of its own for the field's response): 27 s on 16 vCPUs (AMD EPYC).", "r²SCAN single point with band energies (23 atoms, 32 k-points, bands at 49 k-points): 10 s on 16 vCPUs (AMD EPYC).", "r²SCAN single point with band energies, 2 runs (23 atoms, 32 k-points, bands at 7 k-points): 12 to 13 s each on 4 vCPUs (AMD EPYC).", "Together these used 12 vCPU-minutes."]}}